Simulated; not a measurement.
{"defect": "a vacancy of N", "passivant": "F", "place": "1.4 Å into the amorphous Si₃N₄ from interface 2, the N face, (000-1), of Al₀.₂₅Ga₀.₇₅N under Si₃N₄", "stack": "Si₃N₄ on the polar faces of Al₀.₂₅Ga₀.₇₅N", "series": ["the passivants of one N vacancy (at N274, a vacancy of N) in a stack of Si₃N₄ on the polar faces of Al₀.₂₅Ga₀.₇₅N, by the passivant", "F, at the vacancy that N274 leaves in a stack of Si₃N₄ on the polar faces of Al₀.₂₅Ga₀.₇₅N, and in stacks of the same bonding, by the channel's share of Al"], "model": "The clean cell has 292 atoms and is 11.5 × 11.5 Å in the plane. It repeats 12 Å of Al₀.₂₅Ga₀.₇₅N and 11 Å of amorphous Si₃N₄, with no vacuum. In the plane the Al₀.₂₅Ga₀.₇₅N has r²SCAN's lattice constant of GaN (a = 3.184 Å). About a quarter of each plane's cations are Al, at random, but its band edges are an ordered alloy's. The film is one small network of about 3.0 g/cm³, which stands in for the glass. 10% of its atoms are H, which its band edges and permittivity leave out. Interface 1 has ten Ga–N and three Al–N bonds to the film. Interface 2 has seven N–Si bonds to the film, with three threefold N atoms left unbonded to it. Both faces' bonding was chosen by counting electrons, to fill every bond and to offset the crystal's polarisation. In r²SCAN the highest filled level, which lies mostly on N in the film, is 0.5 eV over the channel's valence edge. The cell has one twofold N atom, five fourfold N atoms and one fivefold Si atom. The cell has the bonds of a model of Si₃N₄ on the polar faces of GaN. That is one of 48 networks that were annealed by switching bonds under a model of springs, with 21 H atoms on chosen sorts of site. The learned potential PET-MAD relaxed the lowest, and r²SCAN chose among eight for a low energy, a clean gap, a small field in the channel and a usual density. The cell was aged until 47 anneals and pushes with PET-MAD proposed nothing that r²SCAN put 0.01 eV lower. r²SCAN then relaxed its atoms and its period. A real interface has many local structures, and this is only one.", "method": "Plane-wave PAW DFT in our DFT code, with waves that fade out about a cutoff of 510 eV and end at 561, the one k-point (¼, ¼, ¼) and 0.01 eV of Gaussian smearing. The meta-GGA r²SCAN and the screened hybrid HSE06 each relaxed all the atoms, at a fixed lattice. The learned potential PET-MAD, which knows no charge, relaxed 72 starts of the bare defect and 48 with the passivant, and proposed their forms. Rough neutral single points, and then the relaxed states' orbitals, suggested which charges could be stable with the Fermi level between about 0.0 and 5.0 eV on HSE06's scale below. No charge past ±4 was tried, nor past ±2 in a cell that differs from the clean one only by an O atom or an added H. r²SCAN relaxed the likeliest forms, and any that were built by rule, with the charge +3, +2, +1, 0 or −1 when bare and +4, +3, +2, +1, 0, −1 or −2 with the passivant. In each charge that the bare defect or the passivated one held, it also relaxed any new form among the lowest two that another learned potential found from those forms and 32 or more distortions. For the bare and the passivated defect that search had two rounds, whose starts and forms are counted together, repeats included. The second had more and other distortions, and handed up to twice as many forms to r²SCAN. The search also started again from lower forms that other searches of this cell had reached. The bare defect's new moves were then tried in the passivated cell too. After that, each cell was started from the other's stable states, with the passivant taken out or put in as ions. HSE06 relaxed the lowest of them, and further starts. Each charge's lowest state was then solved again with a free spin and a search for lower electronic states. A charge counts only if it stays at the defect, and its periodic images are removed by this study's own solution of Komsa and Pasquarello's model for layered dielectrics. The single points are only of the charges that HSE06 holds. So small a cell can't show a shallow level. A layer's band edges are calculated apart, in the same functional on a k-mesh, and lined up by the potential at its inner atoms. They are the bulk material's, and lack a thin layer's confinement, though a monolayer's are those of the lone sheet. A crystal's have r²SCAN's shift from spin–orbit coupling, which nothing else has, and a glass's lie in the tails of its bands. No energy has vibrations or temperature.", "known_errors": "Against 10 measured activation energies of H₂'s reaction with dangling bonds and of the H's loss, with zero-point terms, HSE06 was 0.35 eV off on average (16% of their size). That missed our marks, but beat predicting no change between like cases. The others' mean misses were: HISS 0.36 eV (17%), r²SCAN 0.39 eV (18%). At the Si and Ge of a channel, its barriers counted from H₂ in the gas were on average 0.33 eV too low (21%), and its energies to free an H atom 0.48 eV too high (18%). Some of the measured barriers count from H₂ dissolved in the oxide, which could move that first error by 0.1 eV (6%) either way. Those are all in Si, SiGe, SiC or SiO₂, and no other material's, passivant's or step's energy was checked. r²SCAN's anharmonic X–H stretches were on average 2.6% from 12 measured ones, some of them on free surfaces. That failed our check, as it did no better between like cases than predicting no change. Against 10 measured levels of dangling bonds at Si and SiC under SiO₂, HSE06 was 0.58 eV off on average (28% of the gap). That failed our check, as it did no better between like cases than predicting no change. On Si its +1/0 levels were on average 0.31 eV too low (28%), and its 0/−1 levels 0.13 eV too high (12%). On SiC those of a C adatom over a second-layer C, which may not be the measured centre, were 2.01 eV too high (62%). On the hollow site, which was tried afterwards, its +1/0 level was 0.43 eV too low (13%), and its 0/−1 level 0.92 eV too high (28%). Against 46 measured levels of main-group defects in bulk crystals, placed in the middle of such stacks' channels, HSE06 gave a value for 43, and was 0.13 eV off on average (7% of the gap). That missed our marks, but beat predicting no change between like cases. Against 24 measured levels of transition metals placed likewise, HSE06 was 0.18 eV off on average (13% of the gap). That passed our check. Against 9 measured levels in insulators, which are less surely assigned, HSE06 gave a value for 7, and was 0.54 eV off on average (8% of the insulator's calculated gap), mostly too low. That missed our marks, but beat predicting no change between like cases. Against 36 measured valence offsets at insulators, HSE06 was 0.73 eV off on average (36% of their size), mostly too low. That missed our marks, but beat predicting no change between like cases. HSE06's isotropic hyperfine couplings were a median of 22% from 9 measured ones. That missed our marks, but beat predicting no change between like cases. This stack's HSE06 barrier for holes from Al₀.₂₅Ga₀.₇₅N into amorphous Si₃N₄, at its (0001) face, is 0.83 eV (19% of the latter layer's calculated gap) under one laboratory's measurement. This stack's HSE06 barrier for electrons from Al₀.₂₅Ga₀.₇₅N into amorphous Si₃N₄, at its (0001) face, is 0.70 eV (94%) over one laboratory's measurement. At the nitride's K centre (a dangling bond on Si with three N behind it), HSE06 had the neutral's spin on that Si, as measured, at 6 of 6 sites, and the measured negative U at 2 of 6 sites (with no value at 1). The mean of its two levels was 1.22 eV too low (27% of the gap). This is no independent check. A 4×4 k-mesh moved r²SCAN's formation energies of seven defects by up to 0.03 eV (about 1%) in a stack on Si that is 12 Å wide, and a Si vacancy's by 0.18 eV (about 5%) in one of 11 Å. The search for forms had one round unless the method says two, and it can miss a lower one, above all in a glass. After one round, a harder search put some charge over 0.1 eV lower in r²SCAN in 18 of 70 random defects, by 0.55 eV on average (19% of those formation energies) and up to 1.3. After two, a third round did so in 8 of 50 others, by 0.47 eV on average (23% of those formation energies) and up to 1.0. A state with fewer than two unpaired electrons had our DFT code's light search for lower electronic states, and its standard one lowered none of 180 such states. In 139 defects, VASP's r²SCAN levels on the same structures differed by 0.02 eV on average (0.8% of the first layer's HSE06 gap). In 73 cases drawn at random, a wider search from another seed found a passivated form over 0.1 eV lower in r²SCAN for 21, by up to 3.44 eV (74% of its binding energy). In 69 cases, VASP's r²SCAN binding energy on the same structures differed by 0.03 eV on average (0.5%).", "notes": ["The lone interstitial: In HSE06's charge −1 it brings the new bonds Si190–N245, Si206–N269 and Si206–F293. Charge +1 is lower in part of the gap, with holes in a new bond between two of the stack's anions beside the F.", "In HSE06 the valence band of amorphous Si₃N₄ reaches into the gap of Al₀.₂₅Ga₀.₇₅N, to 0.55 eV, so a level or a Fermi level under that lies in that band.", "At a level outside the gap of Al₀.₂₅Ga₀.₇₅N, one of the two charges would in time give its carrier to those bands. It stays at the defect here, since this thin cell's gap is wider or its own atoms hold it.", "Bare: A level within about 1 eV of an edge of amorphous Si₃N₄ may be that of a carrier which the glass traps by itself, beside the defect.", "With the passivant: In HSE06 these atoms have left their sites in the clean stack, by up to 2.4 Å: in charge −1 and −2, F293. The energies and levels of such a charge include that rearrangement.", "With the passivant: In charge +1 the atoms ended in different forms in HSE06 and r²SCAN, so part of their difference is one of structure.", "With the passivant: In HSE06's charge +1 the defect's rebonding has left Si226 short of a bond, about 5 Å away and 4.9 Å into the amorphous Si₃N₄ from interface 2, the N face, (000-1), of Al₀.₂₅Ga₀.₇₅N under Si₃N₄. A carrier on such an atom counts as staying at the defect, but the place given and the model of the images don't follow it there. ", "With the passivant: A level within about 1 eV of an edge of amorphous Si₃N₄ may be that of a carrier which the glass traps by itself, beside the defect."], "conventions": "Edges, levels and orbitals count from each functional's own valence edge of Al₀.₂₅Ga₀.₇₅N, where that layer comes nearest to the bare defect, though a lone interstitial inside that layer counts from the edge at its own place. A built-in field makes that edge vary with depth, which moves any energy that changes the charge. A binding energy is what it takes to remove the passivant, and a reaction energy is negative where passivation gives energy off. An energy at an edge or at mid-gap has the Fermi level there in Al₀.₂₅Ga₀.₇₅N, and each defect in its lowest held charge. Atoms keep their numbers in the clean stack, added ones follow those, and z runs across the layers. Each near atom is at its periodic image nearest the defect, so a bond may cross the cell's edge. An IAO charge is an atom's charge in our DFT code's intrinsic atomic orbitals.", "band_edges_eV": {"HSE06": {"Al₀.₂₅Ga₀.₇₅N": {"valence": 0.0, "conduction": 3.72}, "amorphous Si₃N₄": {"valence": 0.55, "conduction": 4.99}}, "HISS": {"Al₀.₂₅Ga₀.₇₅N": {"valence": 0.0, "conduction": 4.6}, "amorphous Si₃N₄": {"valence": 0.5, "conduction": 5.78}}, "TASK": {"Al₀.₂₅Ga₀.₇₅N": {"valence": 0.0, "conduction": 3.68}, "amorphous Si₃N₄": {"valence": 0.63, "conduction": 5.15}}, "r²SCAN": {"Al₀.₂₅Ga₀.₇₅N": {"valence": 0.0, "conduction": 2.9}, "amorphous Si₃N₄": {"valence": 0.63, "conduction": 4.18}}, "G₀W₀ from HSE06, in the bulk crystal, on HSE06's scale, with no like correction to the defect's levels": {"known_error": "G₀W₀'s edges aren't shown to be better than the hybrids'.", "Al₀.₂₅Ga₀.₇₅N": {"valence": -0.83, "conduction": 3.66}}}, "binding_energy_eV": {"against a free F atom": {"with both in charge +2": {"HSE06": 6.23, "HISS": 6.57}, "with both in charge +1": {"HSE06": 2.78, "HISS": 2.8, "r²SCAN": 3.24}, "with both in charge 0": {"HSE06": 6.89, "HISS": 7.33, "r²SCAN": 7.01}, "with both in charge −1": {"HSE06": 2.61, "HISS": 2.7, "r²SCAN": 2.95}, "at the valence edge": {"HSE06": 5.93, "HISS": 6.01, "r²SCAN": 5.73}, "at mid-gap": {"HSE06": 4.76, "HISS": 5.1, "r²SCAN": 5.25}, "at the conduction edge": {"HSE06": 5.58, "HISS": 5.55, "r²SCAN": 5.96}}, "against interstitial F, as found at one place 4.7 Å into the amorphous Si₃N₄": {"at the valence edge, with that as the fluoride ion": {"HSE06": 5.12, "r²SCAN": 3.92}, "at mid-gap, with that as the fluoride ion": {"HSE06": 2.09, "r²SCAN": 2.0}, "at the valence edge, with that in its lowest charge, which in HSE06 is +1": {"HSE06": -0.28, "r²SCAN": 0.12}}}, "reaction_energy_at_mid-gap_eV": {"exchanging atoms with F₂ molecules": {"HSE06": -3.98, "HISS": -4.45, "r²SCAN": -4.4}}, "effect on the gap of Al₀.₂₅Ga₀.₇₅N": {"bare, it has a deep level in the gap; with the passivant, it has a deep level in the gap": ["HSE06", "HISS", "TASK", "r²SCAN"]}, "lowest_held_charges_as_the_Fermi_level_rises_through_that_gap": {"bare": {"HSE06": ["+1", "−1"], "HISS": ["+3", "+1", "−1"], "TASK": ["+1", "−1"], "r²SCAN": ["+1", "−1"]}, "passivated": {"HSE06": ["+2", "0"], "HISS": ["+2", "0"], "TASK": ["+2", "0"], "r²SCAN": ["+2", "0"]}}, "charge_transition_levels_eV": {"bare": {"+3/+2, which are never the lowest together in HSE06": {"HSE06": 0.18, "HISS": 0.56, "TASK": -0.3}, "+3/+1": {"HSE06": -0.06, "HISS": 0.2, "TASK": -0.46}, "+2/+1, which are never the lowest together in HSE06": {"HSE06": -0.29, "HISS": -0.15, "TASK": -0.62}, "+1/0, which are never the lowest together in HSE06": {"HSE06": 3.99, "HISS": 4.53, "TASK": 3.61, "r²SCAN": 3.21}, "+1/−1": {"HSE06": 3.2, "HISS": 3.68, "TASK": 2.78, "r²SCAN": 2.53}, "0/−1, which are never the lowest together in HSE06": {"HSE06": 2.41, "HISS": 2.82, "TASK": 1.96, "r²SCAN": 1.85}}, "passivated": {"+2/+1, which are never the lowest together in HSE06": {"HSE06": 3.16, "HISS": 3.62, "TASK": 2.79, "r²SCAN": 2.49}, "+2/0": {"HSE06": 1.52, "HISS": 1.81, "TASK": 1.17, "r²SCAN": 0.96}, "+1/0, which are never the lowest together in HSE06": {"HSE06": -0.12, "HISS": -0.01, "TASK": -0.45, "r²SCAN": -0.57}, "0/−1, which are never the lowest together in HSE06": {"HSE06": 6.69, "HISS": 7.45, "TASK": 6.49, "r²SCAN": 5.91}, "0/−2": {"HSE06": 4.62, "HISS": 5.23, "TASK": 4.3, "r²SCAN": 3.98}, "−1/−2, which are never the lowest together in HSE06": {"HSE06": 2.56, "HISS": 3.0, "TASK": 2.11, "r²SCAN": 2.04}}}, "agreement_of_the_functionals": {"spread_of_the_binding_energy_at_mid-gap": "0.49 eV, or 10% of HSE06's binding energy", "all_give_the_reaction_with_the_elements_one_sign": true}, "bare_at_mid-gap_in_HSE06": [{"charge": "+1", "net_spin_moment_mu_B": 0, "atoms": [{"atom": "Si187", "bonds_angstrom": {"N251": 1.746, "N292": 1.754, "N258": 1.818, "Si226": 2.351}, "bond_angles_degrees": [103.5, 105.5, 109.4, 110.7, 113.0, 114.2], "iao_charge": 1.08, "iao_charge_in_the_clean_stack": 1.45}, {"atom": "Si192", "bonds_angstrom": {"N254": 1.72, "N251": 1.763, "N2": 1.769, "N244": 1.773}, "bond_angles_degrees": [85.9, 102.2, 112.1, 112.5, 113.9, 129.9], "iao_charge": 1.44, "iao_charge_in_the_clean_stack": 1.42}, {"atom": "Si188", "bonds_angstrom": {"N249": 1.67, "N259": 1.695, "N4": 1.752, "N7": 1.915}, "bond_angles_degrees": [95.2, 107.2, 108.6, 112.6, 115.9, 116.3], "iao_charge": 1.48, "iao_charge_in_the_clean_stack": 1.49}, {"atom": "Si226", "bonds_angstrom": {"N277": 1.696, "N179": 1.724, "N282": 1.8, "Si187": 2.351}, "bond_angles_degrees": [98.1, 100.9, 106.7, 114.5, 114.7, 122.5], "iao_charge": 1.14, "iao_charge_in_the_clean_stack": 1.49}, {"atom": "N251", "bonds_angstrom": {"Si187": 1.746, "Si192": 1.763, "Si221": 1.838}, "bond_angles_degrees": [87.9, 115.8, 128.8], "iao_charge": -1.06, "iao_charge_in_the_clean_stack": -1.05}], "distances_across_the_defect_angstrom": {"Si187–Si192": 2.97, "Si192–Si188": 4.92, "Si187–Si188": 4.97}, "new_bonds_angstrom": {"N7–Si188": 1.92, "Si187–Si226": 2.35, "Si192–N251": 1.76}, "broken_bonds_angstrom": {"Si226–N251": 3.36}, "largest_move_of_a_host_atom_angstrom": {"within 5 Å": 1.45, "beyond": 0.98}, "included_correction_for_periodic_images_eV": 0.1}], "passivated_in_HSE06": [{"charge": "+2", "net_spin_moment_mu_B": 0, "atoms": [{"atom": "F293", "bonds_angstrom": {"Si192": 1.73, "Si187": 1.754}, "bond_angles_degrees": [118.8], "iao_charge": -0.42}], "new_bonds_angstrom": {"N7–Si188": 1.91, "Si187–F293": 1.75, "Si192–F293": 1.73}, "largest_move_of_a_host_atom_angstrom": {"within 5 Å": 1.48, "beyond": 0.7}, "included_correction_for_periodic_images_eV": 0.43}, {"charge": "+1", "net_spin_moment_mu_B": 1, "atoms": [{"atom": "F293", "bonds_angstrom": {"Si192": 1.717}, "iao_charge": -0.56}, {"atom": "Si226", "bonds_angstrom": {"N277": 1.665, "N179": 1.7, "N282": 1.747, "Si187": 2.638}, "bond_angles_degrees": [90.8, 101.4, 106.1, 118.3, 119.0, 120.1], "iao_charge": 1.27, "iao_charge_in_the_clean_stack": 1.49}, {"atom": "N251", "bonds_angstrom": {"Si187": 1.693, "Si221": 1.752, "Si192": 1.914}, "bond_angles_degrees": [91.9, 99.5, 143.6], "iao_charge": -1.05, "iao_charge_in_the_clean_stack": -1.05}], "new_bonds_angstrom": {"N7–Si188": 1.92, "Si192–N251": 1.91, "Si192–F293": 1.72}, "broken_bonds_angstrom": {"Si226–N251": 3.3}, "largest_move_of_a_host_atom_angstrom": {"within 5 Å": 1.45, "beyond": 0.92}, "hirshfeld_spins": {"Si226": 0.23, "Si187": 0.23, "N251": 0.09, "N179": 0.09}, "hyperfine_couplings_MHz": [{"atom": "Si226", "isotope": "Si-29", "isotropic": -182.8, "principal_values": [-233.1, -158.5, -156.9]}, {"atom": "Si187", "isotope": "Si-29", "isotropic": -144.6, "principal_values": [-196.9, -119.3, -117.6]}, {"atom": "N277", "isotope": "N-14", "isotropic": 24.7, "principal_values": [19.9, 20.2, 34.1]}, {"atom": "N179", "isotope": "N-14", "isotropic": 15.0, "principal_values": [9.7, 9.9, 25.4]}], "localised_orbitals": [{"eV": 2.21, "spin": "down", "filling": 0.0, "share_on_the_near_atoms": 0.41, "largest_shares": {"Si226": 0.23, "Si187": 0.22, "N251": 0.08, "N277": 0.07}}], "included_correction_for_periodic_images_eV": 0.09}, {"charge": "0", "net_spin_moment_mu_B": 0, "atoms": [{"atom": "F293", "bonds_angstrom": {"Si188": 1.614}, "iao_charge": -0.52}, {"atom": "Si226", "bonds_angstrom": {"N277": 1.7, "N179": 1.725, "N282": 1.797, "Si187": 2.337}, "bond_angles_degrees": [98.6, 100.9, 106.6, 114.1, 114.9, 122.1], "iao_charge": 1.14, "iao_charge_in_the_clean_stack": 1.49}, {"atom": "N251", "bonds_angstrom": {"Si187": 1.742, "Si192": 1.784, "Si221": 1.812}, "bond_angles_degrees": [88.7, 114.3, 131.2], "iao_charge": -1.06, "iao_charge_in_the_clean_stack": -1.05}], "new_bonds_angstrom": {"Si187–Si226": 2.34, "Si188–F293": 1.61, "Si192–N251": 1.78}, "broken_bonds_angstrom": {"Si226–N251": 3.34}, "largest_move_of_a_host_atom_angstrom": {"within 5 Å": 1.32, "beyond": 0.74}, "included_correction_for_periodic_images_eV": 0.0, "near_atoms_angstrom": {"F293": [0.0, 0.0, 0.0], "Si188": [1.5, -0.24, 0.54], "Si192": [-2.26, 0.47, 0.3], "N249": [1.87, -1.74, -0.11], "N254": [-1.63, 1.96, -0.32], "N251": [-2.27, -1.18, -0.37], "N259": [2.39, 0.99, -0.18], "N4": [1.35, -0.16, 2.22], "N258": [-0.96, 0.28, -2.6], "N2": [-1.88, 0.55, 2.03], "Si187": [-1.56, -1.32, -1.96], "Ga18": [-0.04, 1.19, 2.69], "N250": [1.6, -0.38, -2.5], "Si220": [1.47, -1.92, -1.77], "Si190": [-1.18, 1.91, -2.0], "N292": [-0.15, -2.36, -2.08], "Si195": [2.66, 0.71, -1.86], "Si221": [-3.98, -1.35, 0.19], "Si226": [-3.22, -1.96, -3.48], "N179": [-4.08, -0.46, -3.56], "N277": [-2.43, -2.38, -4.92], "N282": [-4.25, -3.41, -3.22]}}, {"charge": "−1", "net_spin_moment_mu_B": 1, "atoms": [{"atom": "F293", "bonds_angstrom": {"Si187": 1.684}, "iao_charge": -0.54}, {"atom": "Si192", "bonds_angstrom": {"N254": 1.696, "N2": 1.753, "Si188": 2.456, "Si187": 2.623}, "bond_angles_degrees": [87.1, 104.5, 105.0, 110.7, 121.4, 127.7], "iao_charge": 0.8, "iao_charge_in_the_clean_stack": 1.42}, {"atom": "N244", "bonds_angstrom": {"Si221": 1.641, "Si219": 1.651}, "bond_angles_degrees": [151.9], "iao_charge": -1.17, "iao_charge_in_the_clean_stack": -1.06}], "new_bonds_angstrom": {"Si187–F293": 1.68, "Si188–Si192": 2.46}, "broken_bonds_angstrom": {"Si192–N244": 3.36}, "largest_move_of_a_host_atom_angstrom": {"within 5 Å": 0.86, "beyond": 0.26}, "hirshfeld_spins": {"Si192": 0.3, "Si187": 0.17, "F293": 0.09, "Si188": 0.07}, "hyperfine_couplings_MHz": [{"atom": "F293", "isotope": "F-19", "isotropic": 377.2, "principal_values": [205.4, 208.4, 717.7]}, {"atom": "Si192", "isotope": "Si-29", "isotropic": -175.2, "principal_values": [-267.5, -131.3, -126.8]}, {"atom": "Si188", "isotope": "Si-29", "isotropic": -120.0, "principal_values": [-141.5, -109.5, -108.9]}, {"atom": "Si187", "isotope": "Si-29", "isotropic": -106.1, "principal_values": [-137.2, -91.4, -89.6]}], "localised_orbitals": [{"eV": 1.95, "spin": "up", "filling": 1.0, "share_on_the_near_atoms": 0.69, "largest_shares": {"Si192": 0.26, "Si187": 0.12, "Si188": 0.09, "N254": 0.08}}, {"eV": 3.86, "spin": "down", "filling": 0.0, "share_on_the_near_atoms": 0.74, "largest_shares": {"Si192": 0.29, "Si187": 0.15, "F293": 0.09, "Si188": 0.08}}], "included_correction_for_periodic_images_eV": 0.1}, {"charge": "−2", "net_spin_moment_mu_B": 0, "atoms": [{"atom": "F293", "bonds_angstrom": {"Si187": 1.687}, "iao_charge": -0.58}, {"atom": "Si187", "bonds_angstrom": {"F293": 1.687, "N251": 1.718, "N292": 1.778, "Si192": 2.39}, "bond_angles_degrees": [91.8, 93.0, 97.9, 111.2, 118.4, 128.7], "iao_charge": 1.2, "iao_charge_in_the_clean_stack": 1.45}, {"atom": "N258", "bonds_angstrom": {"Si190": 1.668, "Si232": 1.677}, "bond_angles_degrees": [120.2], "iao_charge": -1.14, "iao_charge_in_the_clean_stack": -1.09}, {"atom": "Si192", "bonds_angstrom": {"N254": 1.735, "N2": 1.809, "Si187": 2.39, "Si188": 2.407}, "bond_angles_degrees": [90.9, 102.5, 104.1, 116.8, 117.7, 124.2], "iao_charge": 0.71, "iao_charge_in_the_clean_stack": 1.42}, {"atom": "N244", "bonds_angstrom": {"Si221": 1.64, "Si219": 1.648}, "bond_angles_degrees": [154.0], "iao_charge": -1.17, "iao_charge_in_the_clean_stack": -1.06}], "new_bonds_angstrom": {"Si187–Si192": 2.39, "Si187–F293": 1.69, "Si188–Si192": 2.41, "Si223–N250": 2.13}, "broken_bonds_angstrom": {"Si187–N258": 2.4, "Si192–N244": 3.38}, "largest_move_of_a_host_atom_angstrom": {"within 5 Å": 0.86, "beyond": 0.54}, "included_correction_for_periodic_images_eV": 0.39}], "higher_forms_with_the_passivant": {"charge +2": {"r²SCAN": [{"eV_higher": 0.29, "net_spin_moment_mu_B": 0, "new_bonds_angstrom": {"N7–Si188": 1.91, "Si187–F293": 1.63, "Si192–N251": 1.83}, "broken_bonds_angstrom": {"Si226–N251": 3.77}}]}, "charge +1": {"HSE06": [{"eV_higher": 0.05, "net_spin_moment_mu_B": 1, "new_bonds_angstrom": {"Si188–F293": 1.64}}], "r²SCAN": [{"eV_higher": 0.25, "net_spin_moment_mu_B": 1, "new_bonds_angstrom": {"N7–Si188": 1.92, "Si187–F293": 1.66}}]}, "charge 0": {"HSE06": [{"eV_higher": 1.07, "net_spin_moment_mu_B": 0, "new_bonds_angstrom": {"Si187–Si192": 2.37, "Si188–F293": 1.61}}], "r²SCAN": [{"eV_higher": 1.03, "net_spin_moment_mu_B": 0, "new_bonds_angstrom": {"Si187–Si192": 2.37, "Si188–F293": 1.61}}, {"eV_higher": 1.31, "net_spin_moment_mu_B": 0, "new_bonds_angstrom": {"N7–Si188": 1.95, "Si187–Si226": 2.33, "Si192–N251": 1.84, "Si192–F293": 1.7}, "broken_bonds_angstrom": {"Si226–N251": 3.29}}, {"eV_higher": 2.18, "net_spin_moment_mu_B": 0, "new_bonds_angstrom": {"Si187–F293": 1.71, "Si188–Si192": 2.38, "Si192–F293": 1.8}, "broken_bonds_angstrom": {"Si192–N244": 3.66}}, {"eV_higher": 2.21, "net_spin_moment_mu_B": 0, "new_bonds_angstrom": {"N7–Si188": 1.92, "Si187–Si192": 2.35, "Si192–F293": 1.62}, "broken_bonds_angstrom": {"Si192–N244": 2.92}}, {"eV_higher": 2.45, "net_spin_moment_mu_B": 0, "new_bonds_angstrom": {"N7–Si188": 1.94, "Si187–Si192": 2.32, "Si187–F293": 1.75}}, {"eV_higher": 3.45, "net_spin_moment_mu_B": 0, "new_bonds_angstrom": {"N7–Si188": 1.76, "Si187–F293": 1.75, "Si192–F293": 1.75}, "broken_bonds_angstrom": {"N7–Ga25": 2.45, "N9–Ga25": 2.72}}]}}, "charges_tried_and_not_held_with_the_passivant": {"r²SCAN": {"+4": "a hole lay in the stack's own filled states, wholly or in part", "+3": "a hole lay in the stack's own filled states, wholly or in part"}}, "run_times": ["r²SCAN relaxation in our DFT code, 41 runs (291 to 293 atoms): 58 to 2,036 s each on 16 vCPUs (AMD EPYC, AMD EPYC 9755, Intel Xeon, Intel Xeon 6975P-C).", "search of the defect's forms with the learned potential PET-MAD, 7 runs (291 to 293 atoms): 367 to 1,302 s each on 16 vCPUs (AMD EPYC, Intel Xeon).", "r²SCAN single point with a search for lower states in our DFT code, 7 runs (291 to 293 atoms): 137 to 375 s each on 16 vCPUs (AMD EPYC, Intel Xeon, Intel Xeon 6975P-C).", "r²SCAN rough single points on the proposed forms in our DFT code, 16 runs (291 to 293 atoms): 101 to 384 s each on 16 vCPUs (AMD EPYC, AMD EPYC 9755, Intel Xeon, Intel Xeon 6975P-C).", "relaxations with a learned potential, and not DFT, 21 runs (291 to 293 atoms): 4 to 32 s each on one shared H100.", "HSE06 relaxation in our DFT code, 5 runs (291 to 293 atoms): 342 to 1,275 s each on 16 vCPUs (AMD EPYC, Intel Xeon, Intel Xeon 6975P-C, Intel Xeon Platinum 8259CL).", "HSE06 single point with a search for lower states in our DFT code, 4 runs (291 to 292 atoms): 33 to 54 s each on one H200.", "HSE06 relaxation in our DFT code, 2 runs (291 to 293 atoms): 387 to 774 s each on 32 vCPUs (AMD EPYC).", "r²SCAN relaxation in our DFT code, 41 runs (291 to 292 atoms): 9 to 41 s each on one H100.", "r²SCAN single point with a search for lower states in our DFT code, 7 runs (291 to 292 atoms): 13 to 22 s each on one H100.", "HSE06 relaxation in our DFT code, 10 runs (291 to 292 atoms): 14 to 44 s each on one H100.", "HSE06 single point with a search for lower states in our DFT code, 9 runs (291 to 292 atoms): 36 to 69 s each on one H100.", "HISS single point with a search for lower states in our DFT code, 8 runs (291 to 292 atoms): 57 to 80 s each on one H100.", "HISS single point with a search for lower states in our DFT code, 3 runs (291 to 292 atoms): 49 to 61 s each on one H200.", "TASK single point with a search for lower states in our DFT code, 8 runs (291 to 292 atoms): 12 to 22 s each on one H100.", "TASK single point with a search for lower states in our DFT code, 3 runs (291 to 292 atoms): 134 to 213 s each on 16 vCPUs (AMD EPYC, Intel Xeon).", "HSE06 single point with a search for lower states in our DFT code, 3 runs (293 atoms): 1,108 to 1,239 s each on 32 vCPUs (AMD EPYC 9755, Intel Xeon)."]}